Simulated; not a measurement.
{"formula": "Ti3CoIr2", "space_group": "Cmmm", "property": "magnetic ground state among collinear orders", "method": {"name": "r²SCAN", "program": "dft", "known_error": "On metals of V to Ni other than oxides and halides in our tests, it told rightly whether a magnet has a net moment or is an antiferromagnet in 82 of 96, made strong magnets' net moments 14% too large on average, and gave moments to 13 of 22 that have no magnetic order. Its competing phases and elements may have used any of our builds. Put on one zero, their energies agreed within 0.13 meV per atom in nine of ten, but about one magnetic run in fifty ended in another state."}, "notes": ["The moments are spins alone, and a site's is that within a sphere whose radius is about 0.4 of its atom's shortest bond.", "A label such as Ti2 counts that element's sites, in the structure's order.", "The values with spin–orbit coupling rest on a further run, with no atom moved and the spins started along c. All the others leave it out.", "r²SCAN puts the magnetic metals Cr, Fe and Co too low in energy beside many of their compounds, so one that has been made can seem unstable, most of all where that element is among its competing phases.", "Plain r²SCAN's moments in the antiferromagnetic metals that we tested were about right where the measured ones are large, but 1 to 2 μB too high where those are about 2 μB or less. Plain r²SCAN also gives moments, small or large, to many metals that have no magnetic order."], "caution": "Some of these results are doubtful; see the notes after them.", "structure": {"cell": {"a": 4.252, "b": 12.774, "c": 6.364}, "sites": [["Ti", "4k", 0, 0, 0.2434], ["Ti", "8n", 0, 0.331, 0.2392], ["Co", "4i", 0, 0.1667, 0], ["Ir", "2b", 0.5, 0, 0], ["Ir", "2c", 0.5, 0, 0.5], ["Ir", "4j", 0, 0.1661, 0.5]], "relaxed_in": "r²SCAN", "starting_structure": "a calculated one from the Alexandria database"}, "values": {"magnetic_order": "antiferromagnetic", "kind_of_order_is_decided_in_this_method": true, "net_moment_μB_per_formula_unit": 0.0, "site_moments_μB": {"Ti2": [0.04, -0.04], "Co": [1.68, -1.68]}, "with_spin_orbit": {"sizes_of_spin_moments_μB": {"Co": 1.69}}, "without_it_on_the_same_k_points": {"sizes_of_spin_moments_μB": {"Co": 1.68}}, "list_of_orders": [{"order": "the ground state's order (spins opposed in none of the Co–Co pairs at 3.02 Å, 1/3 at 4.27 Å and all at 6.33 Å)", "energy_meV_per_magnetic_atom": -27}, {"order": "spins opposed in none of the Co–Co pairs at 3.02 Å, none at 4.27 Å and all at 6.33 Å", "energy_meV_per_magnetic_atom": -25}, {"order": "spins opposed in half of the Co–Co pairs at 3.02 Å, 2/3 at 4.27 Å and all at 6.33 Å", "energy_meV_per_magnetic_atom": -21}, {"order": "spins opposed in half of the Co–Co pairs at 3.02 Å, all at 4.27 Å and all at 6.33 Å", "energy_meV_per_magnetic_atom": -19.6}, {"order": "spins opposed in all of the Co–Co pairs at 3.02 Å, 1/3 at 4.27 Å and all at 6.33 Å", "energy_meV_per_magnetic_atom": -13.1}, {"order": "parallel spins", "energy_meV_per_magnetic_atom": 0}]}, "ground_state": {"method": "r²SCAN", "program": "dft", "energy_above_hull_meV_per_atom": 19}, "notes_on_the_results": {"notes": ["By their coarse meshes of k-points, the list's energies can be several meV off.", "Spins are parallel out to 3.01 Å, and opposed in 1/3 of the Co–Co pairs at 4.25 Å and in all at 6.02 Å.", "This is the lowest state found from 13 collinear starts. The list's distances and energies, per Co, are from rougher runs with fewer k-points, on the structure relaxed from parallel spins. With the two compared states relaxed and with the full k-points, this state lies 27 meV per Co below parallel spins. The list leaves out further states, from −11.7 up."]}}